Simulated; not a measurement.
{"formula": "BS2", "space_group": "P2_1/c", "property": "point defect", "of": {"defect": "O on S's site", "site": ["S", "4e", 0.245, 0.0329, 0.2728]}, "method": {"name": "HSE06 supercell at one k-point, with the atoms held where r²SCAN+rVV10 left them after a search in PBEsol, and corrected for its size", "program": "VASP 6.6.1, with our DFT code for the band gap and the permittivities, and pydefect 0.10.1 for the correction"}, "notes": ["Charges from +2 to −2 were calculated, in a supercell of 72 atoms whose images lie 10.5 Å apart. There, at one mean-value k-point, away from Γ, VASP relaxed 17 defect structures with PBEsol, and then, with r²SCAN+rVV10, the best at each charge that the defect held. A relaxation stops, often at its first step in the second functional, once it is predicted to gain under 4 meV more in the first or 8 meV in the second, and that gain is counted. One that runs out of steps may have up to 50 meV left. The size correction (after Kumagai and Oba) uses a static permittivity of 2.9 to 6.7 by axis. Of three sites it is on the one that is lowest at a charge of 0, by 0.16 and 1.14 eV in PBEsol. Its other charges were started only there, and on another site its levels may differ. Of the four sites that S has, only three were calculated.", "An electron that might trap itself beside it wasn't sought.", "The remaining notes are on the crystal's structure and ground state.", "The gap in r²SCAN+rVV10 is typically 20 to 30% too narrow, by our tests."], "caution": "Some of these results are doubtful; see the notes after them.", "structure": {"cell": {"a": 6.806, "b": 10.544, "c": 7.683, "beta": 117.68}, "sites": [["B", "4e", 0.02, 0.1344, 0.2516], ["B", "4e", 0.1728, 0.6334, 0.7655], ["S", "4e", 0.0832, 0.1977, 0.759], ["S", "4e", 0.2451, 0.5857, 0.2753], ["S", "4e", 0.245, 0.0329, 0.2728], ["S", "4e", 0.3886, 0.7393, 0.7845]], "relaxed_in": "r²SCAN+rVV10", "starting_structure": "a calculated one from the Materials Cloud three-dimensional crystals database, as copied in the data set Massive Atomic Diversity"}, "values": {"stable_charges": null, "transition_levels": null}, "ground_state": {"method": "r²SCAN+rVV10", "program": "our DFT code", "energy_above_hull_meV_per_atom": 0, "magnetic_order": "none"}, "notes_on_the_results": {"notes": ["VASP then ran HSE06 on two of the defect's structures and on the perfect cell, with the atoms held. Those are the states that were stable in r²SCAN or might become so, and the hybrid hasn't tested any other charge. The valence-band top is the perfect cell's highest level, moved by r²SCAN's step from its k-point to the true top, and the gap of 3.3 eV is HSE06's by our DFT code.", "Its levels in HSE06 aren't settled, since not every run finished soundly.", "Counting from the valence-band top, the study from r²SCAN+rVV10's energies, in the same gap, has no level in the gap.", "These further numbers aren't settled. HSE06 has only a state at a charge of 0, and so no level."], "on_the_method": {"known_error": "This sort of defect wasn't checked systematically, but donors' levels deeper than 0.1 eV were 0.3 eV from measured ones on average, and anion vacancies' 0.5 eV."}}, "run_times": {"this_property": ["Our DFT code, r²SCAN single point (24 atoms, 24 k-points): 14 s on 4 vCPUs (AMD EPYC).", "Our DFT code, r²SCAN single point (24 atoms, 90 k-points): 12 s on 16 vCPUs (AMD EPYC).", "Our DFT code, r²SCAN single point with band energies, 3 runs (24 atoms, 24 k-points): from 9 s (bands at 43 k-points) to 16 s (bands at 73 k-points) on 16 vCPUs (AMD EPYC), summing to 35 s.", "Our DFT code, HSE06 single point with band energies (24 atoms, 24 k-points, bands at 3 k-points): 82 s on 32 vCPUs (AMD EPYC).", "Our DFT code, r²SCAN single point with band energies (24 atoms, 48 k-points, bands at 4 k-points): 9 s on 16 vCPUs (AMD EPYC).", "Our DFT code, r²SCAN DFPT Γ-point phonons, permittivity and Born charges with their ground state (24 atoms, 32 k-points, further k-points of its own for the field's response): 64 s on 16 vCPUs (AMD EPYC).", "pydefect, finite-size charge corrections, 13 runs: 2 to 4 s each on 4 vCPUs (AMD EPYC), summing to 39 s.", "Its runs, timed or not, include those on the perfect crystal, and the semilocal search for the defect's structures."]}}